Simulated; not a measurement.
{"formula": "Nb3Ir", "space_group": "Pm-3n", "property": "formation and cohesive energy", "units": {"formation energy": "eV per atom", "cohesive energy": "eV per atom"}, "notes": ["The measured volume is a single paper's, mostly at room temperature, and other papers' can differ from it by 1 or 2%.", "These energies are for 0 K, without zero-point motion, and without spin–orbit coupling unless their method names it.", "The starting structure is a measured one from the Crystallography Open Database, with 8 atoms in the primitive cell.", "Each ground state has the lowest of a few collinear magnetic orders, which needn't be the real crystal's.", "A method without structure_from relaxed the crystal itself. Its time sums all of its runs on this crystal, with any search of magnetic orders. A method with structure_from starts from that ground state, whose runs its time leaves out, and so does one with relaxed_again_from, which then relaxes the crystal by its own method. Runs on elements and free atoms, which many crystals share, are mostly left out too. Machines differ, so like runs' times can differ severalfold. K-points are counted before symmetry."], "calculated": {"the local density approximation": [{"method": "LDA", "program": "our DFT code", "notes": ["Its PAW files were made for PBE, and in tests two programs' LDA formation energies typically differed by 0.01 eV per atom, and by 0.02 in oxides."], "values": {"formation energy": -0.419}, "volume_above_measured_percent": -2.9, "magnetic_order": "none", "vCPU_hours": 0.059, "longest_run": "Our DFT code, LDA relaxation (8 atoms, 500 k-points, 4 steps): 11 s on 4 vCPUs (AMD EPYC)"}], "GGAs": [{"method": "AM05", "program": "VASP 6.6.1", "values": {"formation energy": -0.419}, "volume_above_measured_percent": -1.6, "magnetic_order": "none"}, {"method": "BLYP", "program": "our DFT code", "values": {"formation energy": -0.441}, "volume_above_measured_percent": 6.0, "magnetic_order": "none", "vCPU_hours": 0.15, "longest_run": "Our DFT code, BLYP single point (16 atoms, 128 k-points, spin-polarised, light settings): 39 s on 4 vCPUs (Intel Xeon)"}, {"method": "PBE", "program": "our DFT code", "values": {"formation energy": -0.432}, "volume_above_measured_percent": 1.9, "magnetic_order": "none", "vCPU_hours": 0.14, "longest_run": "Our DFT code, PBE single point (16 atoms, 128 k-points, spin-polarised, light settings): 26 s on 4 vCPUs (Intel Xeon)"}, {"method": "PBEsol", "program": "our DFT code", "values": {"formation energy": -0.425}, "volume_above_measured_percent": -1.2, "magnetic_order": "none", "vCPU_hours": 0.056, "longest_run": "Our DFT code, PBEsol relaxation (8 atoms, 7×7×7 k-mesh, 5 steps): 10 s on 4 vCPUs (Intel Xeon)"}, {"method": "revPBE", "program": "our DFT code", "values": {"formation energy": -0.435}, "volume_above_measured_percent": 3.0, "magnetic_order": "none", "vCPU_hours": 0.16, "longest_run": "Our DFT code, revPBE single point (16 atoms, 128 k-points, spin-polarised, light settings): 41 s on 4 vCPUs (Intel Xeon)"}, {"method": "RPBE", "program": "our DFT code", "values": {"formation energy": -0.436}, "volume_above_measured_percent": 3.4, "magnetic_order": "none", "vCPU_hours": 0.13, "longest_run": "Our DFT code, RPBE single point (16 atoms, 128 k-points, spin-polarised, light settings): 25 s on 4 vCPUs (Intel Xeon)"}], "GGAs with dispersion forces": [{"method": "BEEF-vdW", "program": "VASP 6.6.1", "values": {"formation energy": -0.418}, "volume_above_measured_percent": 2.4, "magnetic_order": "none"}, {"method": "optB86b-vdW", "program": "VASP 6.6.1", "values": {"formation energy": -0.425}, "volume_above_measured_percent": 0.4, "magnetic_order": "none"}, {"method": "optB88-vdW", "program": "VASP 6.6.1", "values": {"formation energy": -0.432}, "volume_above_measured_percent": 1.9, "magnetic_order": "none"}, {"method": "PBE+D3", "program": "our DFT code", "values": {"formation energy": -0.428}, "volume_above_measured_percent": -1.3, "magnetic_order": "none", "vCPU_hours": 0.079, "longest_run": "Our DFT code, PBE+D3 single point with band energies (8 atoms, 500 k-points, bands at 78 k-points): 21 s on 4 vCPUs (Intel Xeon)"}, {"method": "rev-vdW-DF2", "program": "VASP 6.6.1", "values": {"formation energy": -0.425}, "volume_above_measured_percent": 0.5, "magnetic_order": "none"}, {"method": "revPBE+D3", "program": "our DFT code", "values": {"formation energy": -0.426}, "volume_above_measured_percent": -3.0, "magnetic_order": "none", "vCPU_hours": 0.063, "longest_run": "Our DFT code, revPBE+D3 single point with band energies (8 atoms, 500 k-points, bands at 78 k-points): 15 s on 4 vCPUs (Intel Xeon)"}, {"method": "rVV10", "program": "VASP 6.6.1", "values": {"formation energy": -0.416}, "volume_above_measured_percent": 4.4, "magnetic_order": "none"}, {"method": "vdW-DF-cx", "program": "VASP 6.6.1", "values": {"formation energy": -0.422}, "volume_above_measured_percent": -0.7, "magnetic_order": "none"}, {"method": "vdW-DF2", "program": "VASP 6.6.1", "values": {"formation energy": -0.418}, "volume_above_measured_percent": 8.6, "magnetic_order": "none"}, {"method": "vdW-DF3-opt2", "program": "VASP 6.6.1", "values": {"formation energy": -0.424}, "volume_above_measured_percent": 0.3, "magnetic_order": "none"}], "meta-GGAs": [{"method": "LAK", "program": "VASP 6.6.1", "values": {"formation energy": -0.549}, "volume_above_measured_percent": 4.5, "magnetic_order": "none"}, {"method": "MS2", "program": "VASP 6.6.1", "values": {"formation energy": -0.438}, "volume_above_measured_percent": -0.4, "magnetic_order": "none"}, {"method": "revTPSS", "program": "VASP 6.6.1", "notes": ["In our tests this functional took one or more elements, which it isn't run on, to energies that seem too low by over 0.1 eV per atom. A compound could do the same."], "values": {"formation energy": -0.41}, "volume_above_measured_percent": -0.5, "magnetic_order": "none"}, {"method": "r²SCAN", "program": "our DFT code", "values": {"formation energy": -0.487, "cohesive energy": 7.09}, "volume_above_measured_percent": 1.0, "magnetic_order": "none", "vCPU_hours": 0.086, "longest_run": "Our DFT code, r²SCAN single point (8 atoms, 686 k-points): 13 s on 4 vCPUs (AMD EPYC)"}, {"method": "r²SCAN", "program": "VASP 6.6.1", "values": {"formation energy": -0.489, "cohesive energy": 7.07}, "volume_above_measured_percent": 1.1, "magnetic_order": "none"}, {"method": "r²SCAN+D3", "program": "our DFT code", "values": {"formation energy": -0.484}, "volume_above_measured_percent": -0.4, "magnetic_order": "none", "vCPU_hours": 0.077, "longest_run": "Our DFT code, r²SCAN+D3 relaxation (8 atoms, 7×7×7 k-mesh, 5 steps): 13 s on 4 vCPUs (Intel Xeon)"}, {"method": "r²SCAN+D4", "program": "our DFT code", "values": {"formation energy": -0.487}, "volume_above_measured_percent": 0.4, "magnetic_order": "none", "vCPU_hours": 0.084, "longest_run": "Our DFT code, r²SCAN+D4 single point with band energies (8 atoms, 500 k-points, bands at 78 k-points): 25 s on 4 vCPUs (Intel Xeon)"}, {"method": "r²SCAN+rVV10", "program": "our DFT code", "values": {"formation energy": -0.48, "cohesive energy": 7.46}, "volume_above_measured_percent": 0.3, "magnetic_order": "none", "vCPU_hours": 0.084, "longest_run": "Our DFT code, r²SCAN+rVV10 single point (8 atoms, 256 k-points, spin-polarised, light settings): 12 s on 4 vCPUs (AMD EPYC)"}, {"method": "SCAN", "program": "VASP 6.6.1", "values": {"formation energy": -0.564}, "volume_above_measured_percent": 0.0, "magnetic_order": "none"}, {"method": "r²SCAN+rVV10, corrected for spin–orbit coupling", "program": "our DFT code", "structure_from": "r²SCAN+rVV10", "spin_orbit_shift_from": {"formation energy": "r²SCAN+rVV10+SOC in our DFT code"}, "values": {"formation energy": -0.492}, "vCPU_hours": 0.044, "longest_run": "Our DFT code, r²SCAN+rVV10+SOC single point with density of states (8 atoms, 128 k-points, 1,024-point k-mesh for the density of states): 10 s on 16 vCPUs (Intel Xeon)"}, {"method": "r²SCAN, corrected for spin–orbit coupling", "program": "our DFT code", "structure_from": "r²SCAN", "spin_orbit_shift_from": {"formation energy": "r²SCAN+SOC in our DFT code"}, "values": {"formation energy": -0.499}, "vCPU_hours": 0.022, "longest_run": "Our DFT code, r²SCAN+SOC single point with density of states (8 atoms, 128 k-points, 1,024-point k-mesh for the density of states): 5 s on 16 vCPUs (AMD EPYC)"}], "hybrid functionals": [{"method": "B3LYP", "program": "our DFT code", "values": {"formation energy": -0.574}, "volume_above_measured_percent": 3.5, "magnetic_order": "none", "vCPU_hours": 1.4, "longest_run": "Our DFT code, B3LYP relaxation (8 atoms, 5×5×5 k-mesh, 5 steps): 2.6 min on 16 vCPUs (AMD EPYC)"}, {"method": "HSE06", "program": "our DFT code", "values": {"formation energy": -0.557}, "volume_above_measured_percent": 0.0, "magnetic_order": "none", "vCPU_hours": 0.89, "longest_run": "Our DFT code, HSE06 relaxation (8 atoms, 5×5×5 k-mesh, 5 steps): 71 s on 16 vCPUs (Intel Xeon)"}, {"method": "HSE06+D3", "program": "our DFT code", "values": {"formation energy": -0.553}, "volume_above_measured_percent": -4.0, "magnetic_order": "none", "vCPU_hours": 0.95, "longest_run": "Our DFT code, HSE06+D3 relaxation (8 atoms, 5×5×5 k-mesh, 5 steps): 76 s on 16 vCPUs (AMD EPYC)"}, {"method": "HSEsol", "program": "our DFT code", "values": {"formation energy": -0.552}, "volume_above_measured_percent": -1.9, "magnetic_order": "none", "vCPU_hours": 0.93, "longest_run": "Our DFT code, HSEsol relaxation (8 atoms, 5×5×5 k-mesh, 5 steps): 79 s on 16 vCPUs (AMD EPYC)"}, {"method": "PBE0", "program": "our DFT code", "values": {"formation energy": -0.59}, "volume_above_measured_percent": 0.1, "magnetic_order": "none", "vCPU_hours": 1.2, "longest_run": "Our DFT code, PBE0 single point (8 atoms, 5×5×5 k-mesh, spin-polarised): 96 s on 16 vCPUs (Intel Xeon)"}, {"method": "r²SCAN0", "program": "our DFT code", "values": {"formation energy": -0.639}, "volume_above_measured_percent": -0.2, "magnetic_order": "ferromagnetic, too faint to trust", "vCPU_hours": 2.5, "longest_run": "Our DFT code, r²SCAN0 relaxation (8 atoms, 5×5×5 k-mesh, spin-polarised, 5 steps): 3.4 min on 16 vCPUs (AMD EPYC)"}, {"method": "r²SCANh", "program": "our DFT code", "values": {"formation energy": -0.547}, "volume_above_measured_percent": 0.6, "magnetic_order": "none", "vCPU_hours": 0.97, "longest_run": "Our DFT code, r²SCANh relaxation (8 atoms, 5×5×5 k-mesh, 4 steps): 60 s on 16 vCPUs (Intel Xeon)"}, {"method": "HSE06, corrected for spin–orbit coupling", "program": "our DFT code", "structure_from": "HSE06", "spin_orbit_shift_from": {"formation energy": "r²SCAN+SOC in our DFT code"}, "values": {"formation energy": -0.569}, "vCPU_hours": 0.036, "longest_run": "Our DFT code, r²SCAN+SOC single point with density of states (8 atoms, 128 k-points, 1,024-point k-mesh for the density of states): 8 s on 16 vCPUs (AMD EPYC)"}]}, "without_a_value": [{"methods": ["OFR2 in VASP"], "why": "It gave no result. The electrons did not reach self-consistency."}]}